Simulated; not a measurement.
{"formula": "NaAg3Br4", "space_group": "I-42m", "property": "band gap", "method": {"name": "HSE06, without phonons or spin–orbit coupling, but for the values that name the coupling", "program": "dft", "known_error": "In our tests on 80 compounds of Cu or Ag, HSE06 missed the measured gap by 0.35 eV on average, and was usually too narrow."}, "structure": {"cell": {"a": 6.29, "c": 12.408}, "sites": [["Na", "2a", 0, 0, 0], ["Ag", "2b", 0, 0, 0.5], ["Ag", "4d", 0, 0.5, 0.25], ["Br", "8i", 0.2427, 0.2427, 0.3714]], "relaxed_in": "r²SCAN+rVV10", "starting_structure": "a calculated one from the Alexandria database"}, "values": {"band_gap_eV": 2.96, "gap_type": "direct", "valence_top_at": "Γ", "conduction_bottom_at": "Γ", "least_direct_gap_eV": 2.96, "band_gap_with_spin_orbit_eV": 2.91}, "ground_state": {"method": "r²SCAN+rVV10", "program": "dft", "energy_above_hull_meV_per_atom": 94, "band_gap_eV": 2.01, "magnetic_order": "none"}, "notes_on_the_results": {"notes": ["The gap with spin–orbit coupling is HSE06's, less the 0.05 eV that the coupling takes from the gap in r²SCAN on this structure."]}, "run_times": {"this_property": ["HSE06 single point with band energies (8 atoms, 75 k-points, bands at 4 k-points): 31 s on 16 vCPUs (Intel Xeon).", "r²SCAN single point, 2 runs (8 atoms): 6 s (36 k-points) and 17 s (147 k-points) on 4 vCPUs (Intel Xeon).", "r²SCAN single point with band energies, 2 runs (8 atoms, 36 k-points): 7 s (bands at 3 k-points) and 18 s (bands at 39 k-points) on 4 vCPUs (Intel Xeon).", "r²SCAN+SOC single point with band energies (8 atoms, 36 k-points, with a search for the band edges over many further k-points): 33 s on 16 vCPUs (Intel Xeon).", "Together these used 20 vCPU-minutes.", "Of these, the runs added for a study of the band edges with spin–orbit coupling (methods run: r²SCAN, r²SCAN+SOC) used 12 vCPU-minutes.", "A calculation may also rest on runs that weren't added for it."]}}